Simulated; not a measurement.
{"formula": "C6H8CaN2O8S2", "space_group": "P-1", "property": "effective masses", "method": {"name": "r²SCAN+rVV10 without spin–orbit coupling or phonons, as the bare bands' conductivity masses, averaged over each edge's carriers at 300 K", "program": "The DFT code and BoltzTraP2 26.3.1"}, "notes": ["A carrier's mass is the harmonic mean over directions.", "The distance to the next band is the least at one k-point, among the states within 0.1 eV of the edge.", "A density-of-states mass gives the effective density of states at 300 K, and can lie under the conductivity mass where a band isn't parabolic.", "Values are capped at 50 mₑ. A heavier mass is only rough, and the interpolation's noise can make it far too light.", "Coordinates of k are in the reciprocal axes of the conventional cell.", "The remaining notes are on the crystal's structure and ground state.", "The gap in r²SCAN+rVV10 is typically 20 to 30% too narrow, by our tests."], "caution": "Some of these results are doubtful; see the notes after them.", "values": {"electron_mass_mₑ": 5.4, "electron_masses_by_direction_mₑ": {"at 18° from the normal to the bc plane": 3.0, "at 26° from [1−10]": 6.6, "at 18° from [01−1]": 15}, "electron_density_of_states_mass_mₑ": 4.3, "effective_density_of_conduction_states_at_300_K_per_cm3": 2.3e+20, "conduction_bottom_at": "zone-boundary point k = (0, 0, 0.5)", "distance_to_the_next_conduction_band_eV": 0.16, "hole_mass_mₑ": 20, "hole_masses_by_direction_mₑ": {"along a": 7.2, "at 26° from [111]": "over 50", "at 3° from [01−1]": "over 50"}, "hole_density_of_states_mass_mₑ": 16, "effective_density_of_valence_states_at_300_K_per_cm3": 1.6e+21, "valence_top_at": "near k = (0.2, 0.25, −0.5)", "distance_to_the_next_valence_band_eV": 0.02}, "structure": {"cell": {"a": 6.984, "b": 7.857, "c": 11.373, "alpha": 93.37, "beta": 100.05, "gamma": 110.93}, "sites": [["Ca", "2i", 0.0666, 0.2164, 0.422], ["C", "2i", 0.0059, 0.5396, 0.9464], ["C", "2i", 0.1647, 0.2247, 0.7172], ["C", "2i", 0.2181, 0.7314, 0.1299], ["C", "2i", 0.3001, 0.3335, 0.8333], ["C", "2i", 0.3645, 0.8868, 0.2219], ["C", "2i", 0.4752, 0.4359, 0.0404], ["O", "2i", 0.0766, 0.0553, 0.7184], ["O", "2i", 0.1527, 0.3143, 0.6299], ["O", "2i", 0.2184, 0.7022, 0.664], ["O", "2i", 0.2376, 0.0062, 0.5031], ["O", "2i", 0.2403, 0.5394, 0.4413], ["O", "2i", 0.2792, 0.2686, 0.2814], ["O", "2i", 0.3944, 0.8544, 0.3298], ["O", "2i", 0.4449, 0.0384, 0.1846], ["N", "2i", 0.1129, 0.5679, 0.1562], ["N", "2i", 0.4261, 0.5065, 0.8434], ["H", "2i", 0.2021, 0.5794, 0.6837], ["H", "2i", 0.2644, 0.6148, 0.5174], ["H", "2i", 0.2657, 0.6236, 0.3811], ["H", "2i", 0.2777, 0.9507, 0.4369], ["H", "2i", 0.3145, 0.1746, 0.2408], ["H", "2i", 0.3427, 0.7908, 0.7208], ["H", "2i", 0.3652, 0.054, 0.5676], ["H", "2i", 0.3865, 0.3825, 0.2709], ["S", "2i", 0.1779, 0.7642, 0.9784], ["S", "2i", 0.296, 0.2298, 0.9639]], "relaxed_in": "r²SCAN+rVV10", "starting_structure": "a calculated one from the Materials Cloud three-dimensional crystals database, as copied in the data set Massive Atomic Diversity"}, "ground_state": {"method": "r²SCAN+rVV10", "program": "dft", "energy_above_hull_meV_per_atom": 143, "magnetic_order": "none"}, "notes_on_the_results": {"notes": ["Holes, whose edge lies at a point near k = (0.2, 0.25, −0.5): 7.23 mₑ along a, 130 at 26° from [111] and 350 at 3° from [01−1], with a harmonic mean of 20.1. Their density-of-states mass, with all bands and valleys, is 16.2 mₑ. At the edge's own wavevector, the next band lies 0.15 eV lower. Among the states within 0.1 eV of the edge, that vertical distance falls to about 0.02 eV."], "on_the_method": {"known_error": "We have no test on bands as narrow as its electrons' and holes', whose masses depend strongly on the functional, and whose real carriers often hop as small polarons."}}, "run_times": {"this_property": ["r²SCAN+rVV10 single point with band energies, 6 runs (54 atoms, 18 k-points): from 8 s (bands at 1 k-point) to 57 s (bands at 320 k-points) on 16 vCPUs (AMD EPYC), summing to 3.6 min.", "BoltzTraP2, band interpolation and Boltzmann transport (54 atoms, 5 bands, 444 irreducible k-points): 5 s on 4 vCPUs (AMD EPYC).", "Together these used 59 vCPU-minutes."]}}